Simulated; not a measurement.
{"formula": "Li2Sc2ZrSe6", "space_group": "C2/m", "property": "refractive index and optical absorption", "method": {"name": "r²SCAN by independent particles, moved to HSE06's gap, without excitons, local fields, phonons or spin–orbit coupling", "program": "dft", "known_error": "In our tests on 54 crystals with direct gaps over 1.2 eV, it missed the refractive index measured below the gap by 3% on average, while Abbe numbers were about a quarter too high, and absorption near the edge was often only half the measured."}, "notes": ["The onsets share the error of HSE06's gap. In our tests on 150 semiconductors to which it gave 1 to 4 eV, HSE06 missed the measured gap by 0.3 eV on average, and was up to about 1 eV too narrow in ionic ones.", "Coordinates of k are in the reciprocal axes of the conventional cell.", "The remaining notes are on the crystal's structure and ground state.", "The gap in r²SCAN is typically 20 to 30% too narrow, by our tests."], "structure": {"cell": {"a": 6.675, "b": 11.521, "c": 6.819, "beta": 108.9}, "sites": [["Li", "4g", 0, 0.1657, 0], ["Sc", "4h", 0, 0.3334, 0.5], ["Zr", "2c", 0, 0, 0.5], ["Se", "4i", 0.2513, 0, 0.2605], ["Se", "8j", 0.2443, 0.1664, 0.7395]], "relaxed_in": "r²SCAN", "starting_structure": "a calculated one from the Alexandria database"}, "values": {"refractive_index_at_long_wavelengths": 2.75, "electronic_permittivity": 7.55, "refractive_index_at_589_nm": 3.18, "refractive_index_at_589_nm_by_polarisation": {"perpendicular to the ab plane": 2.8, "along a": 3.33, "along b": 3.36}, "birefringence_at_long_wavelengths": 0.3, "birefringence_at_589_nm": 0.56, "abbe_number": null, "onset_of_direct_absorption_at_1_per_μm_eV": 2.44, "onset_above_band_gap_eV": 0.83, "onset_of_direct_absorption_at_10_per_μm_eV": 2.56, "direct_absorption_at_589_nm_per_μm": 0, "efficiency_of_an_ideal_solar_cell_0.5_μm_thick_by_direct_absorption_percent": 8.3}, "ground_state": {"method": "r²SCAN", "program": "dft", "energy_above_hull_meV_per_atom": 8, "magnetic_order": "none"}, "notes_on_the_results": {"notes": ["Every transition is moved up by 0.51 eV, which makes the least direct gap 2.35 eV, as in HSE06. The band gap in HSE06 is 1.62 eV, and without phonons nothing is absorbed between the two.", "The transition across r²SCAN's least direct gap, at a point near k = (0, 0.74, 0), is forbidden or nearly so: its Kane energy 2|p|²/m is under 0.01 eV. The first transition at that point whose mean Kane energy is 1 eV or more lies 0.99 eV higher.", "Some polarisation reaches 1 per μm at 2.44 eV, and at 2.58 eV all of them do, a spread of 0.14 eV. The first polarisation lies along b and the last perpendicular to the ab plane, 90° apart.", "Up to 9 eV, the mean ε₂, smoothed by 0.1 eV, has peaks of 13 at 3.2 eV and 10 at 5.3 eV.", "The mean index rises by 0.7881 from 656 to 486 nm, for an Abbe number of 2.8, which doesn't count, since the crystal absorbs at or near those wavelengths.", "Sunlight (AM1.5G) offers 24.9 mA/cm² above the band gap of 1.62 eV, of which a film 500 nm thick on a mirror, with no reflection at its front, absorbs 7.0 by direct transitions. With only the radiative loss of a perfect absorber with that gap, a film's efficiency would be 8.3%. With so indirect a gap a real film also absorbs with a phonon's help, as silicon does, and could be far more efficient.", "Spin–orbit coupling, which is left out, narrows the band gap by 0.16 eV, but hardly changes the least direct one."]}, "run_times": {"this_property": ["HSE06 single point with band energies (11 atoms, 63 k-points, bands at 7 k-points): 42 s on 16 vCPUs (Intel Xeon).", "r²SCAN single point with independent-particle optics (11 atoms, 84 k-points, 130 bands, k·p interpolation between the k-points): 2.5 min on 4 vCPUs (Intel Xeon).", "r²SCAN single point with independent-particle optics (11 atoms, 84 k-points, 1 k-point for the optics, 34 empty bands): 34 s on 4 vCPUs (Intel Xeon).", "Together these used 24 vCPU-minutes."]}}